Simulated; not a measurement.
{"formula": "Gd2Mo3O12", "space_group": "P-42_1m", "property": "electric field gradients and quadrupole couplings", "method": {"name": "r²SCAN", "program": "dft", "known_error": "In our tests on 74 crystals, none a known magnet or with a U, 83 quadrupole couplings lay typically 10% from the measured ones, but small ones can be far off, and in four salts with nearly degenerate d orbitals Fe's Mössbauer splittings were mostly 1.6 to 3 times too large."}, "notes": ["The gradients are for atoms at rest. Vzz is the tensor's principal value of largest size. A coupling is the size of eQVzz/h, for the isotope's tabulated quadrupole moment Q (Stone, IAEA, INDC(NDS)-0833, 2021). A site's number counts its element's sites in the structure's order.", "Spin–orbit coupling is left out, which can move the gradients at and beside Gd. In our tests it moved some heavy elements' by next to nothing, and Bi's in Bi₂Se₃ by over half.", "The gradient at Gd is less sure than the known error says: in our tests on three metals, Gd's was 0.4 to 1.6 times the measured one.", "The gradients are those of the magnetic state, whose order, uneven filling of the orbitals or slight distortion can give a site a gradient or an asymmetry that the structure's symmetry forbids. Where it makes a site's atoms differ, the largest is given. An NQR line leaves out the hyperfine field of that order, which would split it.", "The remaining notes are on the crystal's structure and ground state.", "A real form can lie above another if it is made at high pressure or temperature. DFT can also misrank two forms, as r²SCAN puts rutile above anatase, and hcp Co above bcc.", "In a wide-gap oxide of Ti, V, Nb, Ta, Mo or W, the gap in r²SCAN is typically 0 to 15% below the measured edge of absorption, by our tests.", "r²SCAN can choose the wrong magnetic order, or give one to a crystal that really has none."], "caution": "Some of these results are doubtful; see the notes after them.", "values": {"sites": {"Gd": {"Vzz_1e21_V_per_m2": -10.5, "asymmetry": 0.02, "isotope": "155Gd", "quadrupole_coupling_size_MHz": 321, "highest_NQR_line_MHz": 161}, "Mo1": {"Vzz_1e21_V_per_m2": -1.4, "asymmetry": 0.0, "isotope": "95Mo", "quadrupole_coupling_size_MHz": 0.744, "highest_NQR_line_MHz": 0.223}, "Mo2": {"Vzz_1e21_V_per_m2": 1.81, "asymmetry": 0.37, "isotope": "95Mo", "quadrupole_coupling_size_MHz": 0.962, "highest_NQR_line_MHz": 0.281}, "O1": {"Vzz_1e21_V_per_m2": 2.26, "asymmetry": 0.26, "Vzz_axis": "along c (towards a neighbouring Mo)", "isotope": "17O", "quadrupole_coupling_size_MHz": 1.4, "highest_NQR_line_MHz": 0.414}, "O2": {"Vzz_1e21_V_per_m2": 3.03, "asymmetry": 0.96, "Vzz_axis": "towards a neighbouring Mo", "isotope": "17O", "quadrupole_coupling_size_MHz": 1.88, "highest_NQR_line_MHz": 0.5}, "O3": {"Vzz_1e21_V_per_m2": 2.37, "asymmetry": 0.58, "Vzz_axis": "towards a neighbouring Mo", "isotope": "17O", "quadrupole_coupling_size_MHz": 1.47, "highest_NQR_line_MHz": 0.416}, "O4": {"Vzz_1e21_V_per_m2": 2.57, "asymmetry": 0.19, "Vzz_axis": "towards a neighbouring Mo", "isotope": "17O", "quadrupole_coupling_size_MHz": 1.59, "highest_NQR_line_MHz": 0.474}}}, "structure": {"cell": {"a": 7.436, "c": 10.67}, "sites": [["Gd", "4e", 0.1874, 0.6874, 0.2616], ["Mo", "2a", 0, 0, 0], ["Mo", "4e", 0.2075, 0.7075, 0.6445], ["O", "4e", 0.1952, 0.6952, 0.4807], ["O", "4e", 0.3725, 0.8725, 0.6899], ["O", "8f", 0.0021, 0.2255, 0.7038], ["O", "8f", 0.0404, 0.8113, 0.0958]], "relaxed_in": "r²SCAN", "starting_structure": "a calculated one from the Materials Project"}, "ground_state": {"method": "r²SCAN", "program": "dft", "energy_above_hull_meV_per_atom": 10, "magnetic_order": "antiferromagnetic", "kind_of_order_is_decided_in_this_method": false}, "notes_on_the_results": {"notes": ["By Löwdin's projections, O2's p orbital along the axis of Vzz holds 1.55 electrons, and the two across it 1.67 each on average; O3's p orbital along the axis of Vzz holds 1.53 electrons, and the two across it 1.64 each on average; O4's p orbital along the axis of Vzz holds 1.53 electrons, and the two across it 1.65 each on average. These counts move charge from anions to cations, so they compare only between sites with like neighbours, and to about 0.03 electron. So small an imbalance says little about the gradient.", "Where the asymmetry is near 1, Vzz's sign and axis say little.", "The remaining notes are on the crystal's structure and ground state.", "The crystal lies 10 meV per atom above another structure of this formula, a measured one (COD 4002087) in space group C2/c.", "The magnetic order is undecided, since the lowest states are too close to rank with confidence."]}, "run_times": {"this_property": ["r²SCAN single point with electric field gradients (34 atoms, 64 k-points, spin-polarised): 2.0 min on 16 vCPUs (AMD EPYC).", "r²SCAN single point (34 atoms, 64 k-points, spin-polarised): 3.7 min on 16 vCPUs (Intel Xeon).", "Together these used 93 vCPU-minutes."]}}